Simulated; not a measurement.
{"formula": "MnNiZn2", "space_group": "I4/mmm", "property": "relaxed structure and formation energy", "method": {"name": "r²SCAN", "program": "dft", "known_error": "On magnetic metals in our tests, it missed measured formation enthalpies by 0.08 eV per atom and volumes by 2% on average. Its competing phases and elements may have used any of our builds. Put on one zero, their energies agreed within 0.13 meV per atom in nine of ten, but about one magnetic run in fifty ended in another state."}, "notes": ["A learned potential took the relaxation's first steps, and DFT finished it. No distortion of lower symmetry was looked for, except any that an order of spins or orbitals brings, so the crystal may be unstable against one.", "The hull is built from a list of measured and predicted phases of these elements, in the same method. Most of those were relaxed by a learned potential and then loosely by DFT, which in a few left the potential's cell as it was.", "In our tests the cohesive energies of 22 transition metals missed by 0.4 eV per atom on average, and a compound carries its elements' errors in proportion.", "The states at the Fermi level are averaged over about 0.1 eV.", "The formation energy is relative to antiferromagnetic δ-Mn (lower in r²SCAN than its usual form), ferromagnetic fcc Ni and hcp Zn.", "Our list of phases has no other structure of this formula, so none was compared.", "r²SCAN can give a metal moments that are too large, or that the real one lacks, and can choose the wrong order."], "values": {"formation_energy_eV_per_atom": -0.194, "energy_above_hull_meV_per_atom": 11, "cohesive_energy_eV_per_atom": 2.9, "band_gap_eV": 0.0, "states_at_fermi_level_per_eV_per_atom": 0.45, "unenhanced_sommerfeld_coefficient_mJ_per_K2_per_mol_of_atoms": 1.06, "density_g_per_cm3": 7.96, "volume_Å3_per_atom": 12.75, "magnetic_order": "ferromagnetic", "kind_of_order_is_decided_in_this_method": true, "net_moment_μB_per_formula_unit": 3.99, "dimensions_of_bonding": 3, "is_polar": false, "nearest_neighbours_Å": {"Mn–Zn": 2.61, "Ni–Zn": 2.61}, "neighbours": {"Mn": "8 Zn at 2.61 Å and 4 Ni at 2.65 Å [cuboctahedron]", "Ni": "8 Zn at 2.61 Å and 4 Mn at 2.65 Å [cuboctahedron]", "Zn": "4 Mn at 2.61 Å, 4 Ni at 2.61 Å and 4 Zn at 2.65 Å [cuboctahedron]"}, "shortest_distances_of_other_pairs_Å": {"Mn–Mn": 3.75, "Ni–Ni": 3.75}, "lowest_mixture_of_other_formulas": [{"formula": "Ni16Zn53", "space_group": "Cmce", "share_of_atoms": 0.5, "formation_energy_eV_per_atom": -0.201, "structure_is_from": "the Materials Project"}, {"formula": "MnNi", "space_group": "Pm-3m", "share_of_atoms": 0.268, "formation_energy_eV_per_atom": -0.292, "structure_is_from": "the Materials Project"}, {"formula": "MnZn", "space_group": "Pm-3m", "share_of_atoms": 0.232, "formation_energy_eV_per_atom": -0.111, "structure_is_from": "the Materials Project"}], "energy_above_that_mixture_meV_per_atom": 11}, "structure": {"cell": {"a": 3.755, "c": 7.237}, "sites": [["Mn", "2a", 0, 0, 0], ["Ni", "2b", 0, 0, 0.5], ["Zn", "4d", 0, 0.5, 0.25]], "relaxed_in": "r²SCAN", "before_relaxation": {"source": "a calculated one from the Alexandria database", "space_group": "I4/mmm", "cell": {"a": 3.862, "c": 6.946}, "sites": [["Mn", "2a", 0, 0, 0], ["Ni", "2b", 0, 0, 0.5], ["Zn", "4d", 0, 0.5, 0.25]]}}, "run_times": {"relaxation_and_ground_state": ["The learned potential PET-OMat, first guess at the structure, which DFT may not use (4 atoms): 9 s on 4 vCPUs (AMD EPYC).", "r²SCAN single point, 11 runs (spin-polarised): from 5 s (4 atoms, 200 k-points) to 17 s (8 atoms, 300 k-points, light settings) on 4 vCPUs, summing to 1.9 min.", "r²SCAN single point, 6 runs (spin-polarised): from 12 s (16 atoms, 216 k-points, light settings) to 1.7 min (16 atoms, 1,200 k-points) on 16 vCPUs (AMD EPYC), summing to 3.5 min.", "r²SCAN relaxation (4 atoms, 800 k-points, spin-polarised, 9 steps): 31 s on 4 vCPUs (Intel Xeon).", "r²SCAN relaxation, 8 runs (spin-polarised): from 7 s (8 atoms, 384 k-points, 7 steps) to 2.7 min (16 atoms, 1,200 k-points, 6 steps) on 16 vCPUs (AMD EPYC), summing to 6.6 min.", "r²SCAN single point with band energies (4 atoms, 4,800 k-points, bands at 336 k-points, spin-polarised): 8 s on 16 vCPUs (AMD EPYC).", "Together these used 2.9 vCPU-hours."]}}